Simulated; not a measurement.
{"formula": "FrK2Cu3As2", "space_group": "R-3m", "property": "electric field gradients and quadrupole couplings", "method": {"name": "r²SCAN+rVV10", "program": "dft", "known_error": "In our tests on 74 crystals, 83 quadrupole couplings of various elements lay typically 10% from the measured ones, and within 25% four times in five, though small ones can be far off."}, "notes": ["The gradients are for atoms at rest. Vzz is the tensor's principal value of largest size. A coupling is the size of eQVzz/h, for the isotope's tabulated quadrupole moment Q (Stone, IAEA, INDC(NDS)-0833, 2021).", "We haven't compared a gradient at Fr with measurement, so the known error doesn't cover it.", "The values leave out spin–orbit coupling.", "The remaining notes are on the crystal's structure and ground state.", "Nearly all the compounds of Fr from which the hull is built are copies of like elements' compounds, so a missing competing phase is likelier than usual.", "The gap in r²SCAN+rVV10 is typically 20 to 30% too narrow, by our tests."], "values": {"sites": {"Fr": {"Vzz_1e21_V_per_m2": -12.6, "asymmetry": 0.0}, "K": {"Vzz_1e21_V_per_m2": 1.31, "asymmetry": 0.0, "isotope": "39K", "quadrupole_coupling_size_MHz": 1.9, "highest_NQR_line_MHz": 0.952}, "Cu": {"Vzz_1e21_V_per_m2": -8.79, "asymmetry": 0.01, "Vzz_axis": "towards a neighbouring As", "isotope": "63Cu", "quadrupole_coupling_size_MHz": 46.8, "highest_NQR_line_MHz": 23.4}, "As": {"Vzz_1e21_V_per_m2": 0.99, "asymmetry": 0.0, "isotope": "75As", "quadrupole_coupling_size_MHz": 7.46, "highest_NQR_line_MHz": 3.73}}}, "structure": {"cell": {"a": 5.839, "c": 20.944}, "sites": [["Fr", "3a", 0, 0, 0], ["K", "6c", 0, 0, 0.4122], ["Cu", "9d", 0.5, 0, 0.5], ["As", "6c", 0, 0, 0.2435]], "relaxed_in": "r²SCAN+rVV10", "starting_structure": "a guess, made by putting other elements into another crystal's structure, with its cell estimated from like compounds, by learned potentials and a fit to DFT's volumes"}, "ground_state": {"method": "r²SCAN+rVV10", "program": "dft", "energy_above_hull_meV_per_atom": 0, "magnetic_order": "none"}, "notes_on_the_results": {"notes": ["Among the atoms of Cu, Vzz lies along 3 different directions.", "By Löwdin's projections, Cu's d orbitals hold 9.82 electrons, and dxy + dx²−y² − (dxz + dyz)/2 − dz² is +0.12, with z along the axis of Vzz. These counts move charge from anions to cations, so they compare only between sites with like neighbours, and to about 0.03 electron. A positive imbalance makes Vzz more positive, but uneven p orbitals, which aren't counted, often outweigh it."]}, "run_times": {"this_property": ["r²SCAN+rVV10 single point with electric field gradients (8 atoms, 196 k-points): 52 s on 4 vCPUs (Intel Xeon).", "r²SCAN+rVV10 single point (8 atoms, 196 k-points): 50 s on 4 vCPUs (Intel Xeon).", "Together these used 6.8 vCPU-minutes."]}}